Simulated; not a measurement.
{"series": "Si–Si + HF → Si–F + H–Si, at the vacancy that O99 leaves in a stack of HfO₂/SiO₂ on Si(001), and in stacks of the same bonding, by the channel's share of Ge", "what_changes": "the channel's share of Ge", "about": "These values are gathered from the members' own records, and the series may have further members that aren't given here. A pair of members is compared in the methods that have both. The methods disagree on it if two put it in opposite orders, each by more than any stated margin, and it's otherwise too close to tell if one is within that margin. Signs are counted likewise. A percentage is null where the mean size is within the margin. Agreement between methods doesn't show that they're right.", "quantities": [{"quantity": "the barrier from the start, in eV", "methods_and_checks": ["Plane-wave PAW DFT, with waves that fade out about a cutoff of 510 eV and end at 561, the one k-point (¼, ¼, ¼) and 0.01 eV of Gaussian smearing. A learned potential proposed each route, and r²SCAN and HSE06 each relaxed its ends and its elastic band, unless a member's note says otherwise. The other hybrids are single points on HSE06's path, and the other functionals on r²SCAN's. Each member has its own lowest route, so the partner atoms can differ, as well as what the series changes. A route has a start and an end. Each is this route's own local minimum, with the reactants or the products side by side, and their lowest form can lie well under it. A site alone was relaxed once from the clean stack's structure, with no search for lower forms. Against 10 measured activation energies of H₂'s reaction with dangling bonds and of the H's loss, with zero-point terms, HSE06 was 0.35 eV off on average (16% of their size). That missed our marks, but beat predicting no change between like cases. The others' mean misses were: HISS 0.36 eV (17%), r²SCAN 0.39 eV (18%). At the Si and Ge of a channel, its barriers counted from H₂ in the gas were on average 0.33 eV too low (21%), and its energies to free an H atom 0.48 eV too high (18%). Some of the measured barriers count from H₂ dissolved in the oxide, which could move that first error by 0.1 eV (6%) either way. Those are all in Si, SiGe, SiC or SiO₂, and no other material's, passivant's or step's energy was checked."], "members": [{"member": "0%: a vacancy of O, with Si", "note": "In HSE06 the path passes a well of at least 0.35 eV, so it is more than one step, and only one of its tops was climbed.", "HSE06": 1.33, "HISS": 1.43, "r²SCAN": 1.17, "r²SCAN+rVV10": 1.18, "RPBE": 1.08}, {"member": "25%: a vacancy of O, with Si₀.₇₅Ge₀.₂₅", "HSE06": 1.31, "HISS": 1.41, "r²SCAN": 1.15, "r²SCAN+rVV10": 1.17, "RPBE": 1.06}, {"member": "50%: a vacancy of O, with Si₀.₅Ge₀.₅", "note": "In HSE06 and r²SCAN the program warned that an end may lie above its minimum, which would make the barrier from it too low. In HSE06 the path passes a well of at least 0.34 eV, so it is more than one step, and only one of its tops was climbed. In r²SCAN the path passes a well of at least 0.32 eV, so it is more than one step, and only one of its tops was climbed. In r²SCAN the path dips at least 0.18 eV under its start on that side of the top, so the barrier from that dip is higher.", "HSE06": 1.14, "HISS": 1.22, "r²SCAN": 0.96, "r²SCAN+rVV10": 0.96, "RPBE": 0.9}], "agreement": {"margin": 0.05, "all methods": {"on_each_member's_sign": {"agree": 3, "disagree": 0}, "on_each_pair's_order": {"agree": 2, "disagree": 0, "too_close_to_tell": 1}}, "HISS against HSE06": {"on_each_member's_sign": {"agree": 3, "disagree": 0}, "on_each_pair's_order": {"agree": 2, "disagree": 0, "too_close_to_tell": 1}, "mean_difference": 0.0933, "mean_absolute_difference_as_percent_of_the_mean_size": 7.4, "mean_absolute_difference_in_changes_between_members_as_percent_of_their_mean_size": 10.5}, "r²SCAN against HSE06": {"on_each_member's_sign": {"agree": 3, "disagree": 0}, "on_each_pair's_order": {"agree": 2, "disagree": 0, "too_close_to_tell": 1}, "mean_difference": -0.167, "mean_absolute_difference_as_percent_of_the_mean_size": 13.2, "mean_absolute_difference_in_changes_between_members_as_percent_of_their_mean_size": 10.5}, "r²SCAN+rVV10 against HSE06": {"on_each_member's_sign": {"agree": 3, "disagree": 0}, "on_each_pair's_order": {"agree": 2, "disagree": 0, "too_close_to_tell": 1}, "mean_difference": -0.157, "mean_absolute_difference_as_percent_of_the_mean_size": 12.4, "mean_absolute_difference_in_changes_between_members_as_percent_of_their_mean_size": 21.1}, "RPBE against HSE06": {"on_each_member's_sign": {"agree": 3, "disagree": 0}, "on_each_pair's_order": {"agree": 2, "disagree": 0, "too_close_to_tell": 1}, "mean_difference": -0.247, "mean_absolute_difference_as_percent_of_the_mean_size": 19.6, "mean_absolute_difference_in_changes_between_members_as_percent_of_their_mean_size": 5.3}}}, {"quantity": "the reverse barrier, in eV", "methods_and_checks": ["Plane-wave PAW DFT, with waves that fade out about a cutoff of 510 eV and end at 561, the one k-point (¼, ¼, ¼) and 0.01 eV of Gaussian smearing. A learned potential proposed each route, and r²SCAN and HSE06 each relaxed its ends and its elastic band, unless a member's note says otherwise. The other hybrids are single points on HSE06's path, and the other functionals on r²SCAN's. Each member has its own lowest route, so the partner atoms can differ, as well as what the series changes. A route has a start and an end. Each is this route's own local minimum, with the reactants or the products side by side, and their lowest form can lie well under it. A site alone was relaxed once from the clean stack's structure, with no search for lower forms. Against 10 measured activation energies of H₂'s reaction with dangling bonds and of the H's loss, with zero-point terms, HSE06 was 0.35 eV off on average (16% of their size). That missed our marks, but beat predicting no change between like cases. The others' mean misses were: HISS 0.36 eV (17%), r²SCAN 0.39 eV (18%). At the Si and Ge of a channel, its barriers counted from H₂ in the gas were on average 0.33 eV too low (21%), and its energies to free an H atom 0.48 eV too high (18%). Some of the measured barriers count from H₂ dissolved in the oxide, which could move that first error by 0.1 eV (6%) either way. Those are all in Si, SiGe, SiC or SiO₂, and no other material's, passivant's or step's energy was checked."], "members": [{"member": "0%: a vacancy of O, with Si", "note": "In HSE06 the path passes a well of at least 0.35 eV, so it is more than one step, and only one of its tops was climbed.", "HSE06": 1.73, "HISS": 1.88, "r²SCAN": 1.67, "r²SCAN+rVV10": 1.65, "RPBE": 1.55}, {"member": "25%: a vacancy of O, with Si₀.₇₅Ge₀.₂₅", "HSE06": 1.76, "HISS": 1.91, "r²SCAN": 1.69, "r²SCAN+rVV10": 1.67, "RPBE": 1.58}, {"member": "50%: a vacancy of O, with Si₀.₅Ge₀.₅", "note": "In HSE06 and r²SCAN the program warned that an end may lie above its minimum, which would make the barrier from it too low. In HSE06 the path passes a well of at least 0.34 eV, so it is more than one step, and only one of its tops was climbed. In r²SCAN the path passes a well of at least 0.32 eV, so it is more than one step, and only one of its tops was climbed. In r²SCAN the path dips at least 0.18 eV under its start on that side of the top, so the barrier from that dip is higher.", "HSE06": 1.82, "HISS": 1.95, "r²SCAN": 1.77, "r²SCAN+rVV10": 1.75, "RPBE": 1.66}], "agreement": {"margin": 0.05, "all methods": {"on_each_member's_sign": {"agree": 3, "disagree": 0}, "on_each_pair's_order": {"agree": 1, "disagree": 0, "too_close_to_tell": 2}}, "HISS against HSE06": {"on_each_member's_sign": {"agree": 3, "disagree": 0}, "on_each_pair's_order": {"agree": 1, "disagree": 0, "too_close_to_tell": 2}, "mean_difference": 0.143, "mean_absolute_difference_as_percent_of_the_mean_size": 8.1, "mean_absolute_difference_in_changes_between_members_as_percent_of_their_mean_size": 22.2}, "r²SCAN against HSE06": {"on_each_member's_sign": {"agree": 3, "disagree": 0}, "on_each_pair's_order": {"agree": 2, "disagree": 0, "too_close_to_tell": 1}, "mean_difference": -0.06, "mean_absolute_difference_as_percent_of_the_mean_size": 3.4, "mean_absolute_difference_in_changes_between_members_as_percent_of_their_mean_size": 22.2}, "r²SCAN+rVV10 against HSE06": {"on_each_member's_sign": {"agree": 3, "disagree": 0}, "on_each_pair's_order": {"agree": 2, "disagree": 0, "too_close_to_tell": 1}, "mean_difference": -0.08, "mean_absolute_difference_as_percent_of_the_mean_size": 4.5, "mean_absolute_difference_in_changes_between_members_as_percent_of_their_mean_size": 22.2}, "RPBE against HSE06": {"on_each_member's_sign": {"agree": 3, "disagree": 0}, "on_each_pair's_order": {"agree": 2, "disagree": 0, "too_close_to_tell": 1}, "mean_difference": -0.173, "mean_absolute_difference_as_percent_of_the_mean_size": 9.8, "mean_absolute_difference_in_changes_between_members_as_percent_of_their_mean_size": 22.2}}}, {"quantity": "the reaction energy, in eV", "methods_and_checks": ["Plane-wave PAW DFT, with waves that fade out about a cutoff of 510 eV and end at 561, the one k-point (¼, ¼, ¼) and 0.01 eV of Gaussian smearing. A learned potential proposed each route, and r²SCAN and HSE06 each relaxed its ends and its elastic band, unless a member's note says otherwise. The other hybrids are single points on HSE06's path, and the other functionals on r²SCAN's. Each member has its own lowest route, so the partner atoms can differ, as well as what the series changes. A route has a start and an end. Each is this route's own local minimum, with the reactants or the products side by side, and their lowest form can lie well under it. A site alone was relaxed once from the clean stack's structure, with no search for lower forms. Against 10 measured activation energies of H₂'s reaction with dangling bonds and of the H's loss, with zero-point terms, HSE06 was 0.35 eV off on average (16% of their size). That missed our marks, but beat predicting no change between like cases. The others' mean misses were: HISS 0.36 eV (17%), r²SCAN 0.39 eV (18%). At the Si and Ge of a channel, its barriers counted from H₂ in the gas were on average 0.33 eV too low (21%), and its energies to free an H atom 0.48 eV too high (18%). Some of the measured barriers count from H₂ dissolved in the oxide, which could move that first error by 0.1 eV (6%) either way. Those are all in Si, SiGe, SiC or SiO₂, and no other material's, passivant's or step's energy was checked."], "members": [{"member": "0%: a vacancy of O, with Si", "note": "In HSE06 the path passes a well of at least 0.35 eV, so it is more than one step, and only one of its tops was climbed.", "HSE06": -0.4, "HISS": -0.45, "r²SCAN": -0.5, "r²SCAN+rVV10": -0.47, "RPBE": -0.48}, {"member": "25%: a vacancy of O, with Si₀.₇₅Ge₀.₂₅", "HSE06": -0.45, "HISS": -0.5, "r²SCAN": -0.54, "r²SCAN+rVV10": -0.51, "RPBE": -0.52}, {"member": "50%: a vacancy of O, with Si₀.₅Ge₀.₅", "note": "In HSE06 and r²SCAN the program warned that an end may lie above its minimum, which would make the barrier from it too low. In HSE06 the path passes a well of at least 0.34 eV, so it is more than one step, and only one of its tops was climbed. In r²SCAN the path passes a well of at least 0.32 eV, so it is more than one step, and only one of its tops was climbed. In r²SCAN the path dips at least 0.18 eV under its start on that side of the top, so the barrier from that dip is higher.", "HSE06": -0.68, "HISS": -0.73, "r²SCAN": -0.81, "r²SCAN+rVV10": -0.79, "RPBE": -0.76}], "agreement": {"margin": 0.05, "all methods": {"on_each_member's_sign": {"agree": 3, "disagree": 0}, "on_each_pair's_order": {"agree": 2, "disagree": 0, "too_close_to_tell": 1}}, "HISS against HSE06": {"on_each_member's_sign": {"agree": 3, "disagree": 0}, "on_each_pair's_order": {"agree": 2, "disagree": 0, "too_close_to_tell": 1}, "mean_difference": -0.05, "mean_absolute_difference_as_percent_of_the_mean_size": 9.8, "mean_absolute_difference_in_changes_between_members_as_percent_of_their_mean_size": 0.0}, "r²SCAN against HSE06": {"on_each_member's_sign": {"agree": 3, "disagree": 0}, "on_each_pair's_order": {"agree": 2, "disagree": 0, "too_close_to_tell": 1}, "mean_difference": -0.107, "mean_absolute_difference_as_percent_of_the_mean_size": 20.9, "mean_absolute_difference_in_changes_between_members_as_percent_of_their_mean_size": 14.3}, "r²SCAN+rVV10 against HSE06": {"on_each_member's_sign": {"agree": 3, "disagree": 0}, "on_each_pair's_order": {"agree": 2, "disagree": 0, "too_close_to_tell": 1}, "mean_difference": -0.08, "mean_absolute_difference_as_percent_of_the_mean_size": 15.7, "mean_absolute_difference_in_changes_between_members_as_percent_of_their_mean_size": 17.9}, "RPBE against HSE06": {"on_each_member's_sign": {"agree": 3, "disagree": 0}, "on_each_pair's_order": {"agree": 2, "disagree": 0, "too_close_to_tell": 1}, "mean_difference": -0.0767, "mean_absolute_difference_as_percent_of_the_mean_size": 15.0, "mean_absolute_difference_in_changes_between_members_as_percent_of_their_mean_size": 3.6}}}, {"quantity": "the top's height over the separated reactants, with the site neutral, any molecule in the gas and any carrier at the band edge of the material that each member names, in eV", "methods_and_checks": ["Plane-wave PAW DFT, with waves that fade out about a cutoff of 510 eV and end at 561, the one k-point (¼, ¼, ¼) and 0.01 eV of Gaussian smearing. A learned potential proposed each route, and r²SCAN and HSE06 each relaxed its ends and its elastic band, unless a member's note says otherwise. The other hybrids are single points on HSE06's path, and the other functionals on r²SCAN's. Each member has its own lowest route, so the partner atoms can differ, as well as what the series changes. A route has a start and an end. Each is this route's own local minimum, with the reactants or the products side by side, and their lowest form can lie well under it. A site alone was relaxed once from the clean stack's structure, with no search for lower forms. Against 10 measured activation energies of H₂'s reaction with dangling bonds and of the H's loss, with zero-point terms, HSE06 was 0.35 eV off on average (16% of their size). That missed our marks, but beat predicting no change between like cases. The others' mean misses were: HISS 0.36 eV (17%), r²SCAN 0.39 eV (18%). At the Si and Ge of a channel, its barriers counted from H₂ in the gas were on average 0.33 eV too low (21%), and its energies to free an H atom 0.48 eV too high (18%). Some of the measured barriers count from H₂ dissolved in the oxide, which could move that first error by 0.1 eV (6%) either way. Those are all in Si, SiGe, SiC or SiO₂, and no other material's, passivant's or step's energy was checked."], "members": [{"member": "0%: a vacancy of O, with Si", "note": "In HSE06 the path passes a well of at least 0.35 eV, so it is more than one step, and only one of its tops was climbed.", "HSE06": 1.69, "HISS": 1.74, "r²SCAN": 1.27, "r²SCAN+rVV10": 1.11, "RPBE": 1.9}, {"member": "25%: a vacancy of O, with Si₀.₇₅Ge₀.₂₅", "HSE06": 1.68, "HISS": 1.73, "r²SCAN": 1.26, "r²SCAN+rVV10": 1.09, "RPBE": 1.88}, {"member": "50%: a vacancy of O, with Si₀.₅Ge₀.₅", "note": "In HSE06 and r²SCAN the program warned that an end may lie above its minimum, which would make the barrier from it too low. In HSE06 the path passes a well of at least 0.34 eV, so it is more than one step, and only one of its tops was climbed. In r²SCAN the path passes a well of at least 0.32 eV, so it is more than one step, and only one of its tops was climbed. In r²SCAN the path dips at least 0.18 eV under its start on that side of the top, so the barrier from that dip is higher.", "HSE06": 1.7, "HISS": 1.75, "r²SCAN": 1.28, "r²SCAN+rVV10": 1.11, "RPBE": 1.91}], "agreement": {"margin": 0.05, "all methods": {"on_each_member's_sign": {"agree": 3, "disagree": 0}, "on_each_pair's_order": {"agree": 0, "disagree": 0, "too_close_to_tell": 3}}, "HISS against HSE06": {"on_each_member's_sign": {"agree": 3, "disagree": 0}, "on_each_pair's_order": {"agree": 0, "disagree": 0, "too_close_to_tell": 3}, "mean_difference": 0.05, "mean_absolute_difference_as_percent_of_the_mean_size": 3.0, "mean_absolute_difference_in_changes_between_members_as_percent_of_their_mean_size": null}, "r²SCAN against HSE06": {"on_each_member's_sign": {"agree": 3, "disagree": 0}, "on_each_pair's_order": {"agree": 0, "disagree": 0, "too_close_to_tell": 3}, "mean_difference": -0.42, "mean_absolute_difference_as_percent_of_the_mean_size": 24.9, "mean_absolute_difference_in_changes_between_members_as_percent_of_their_mean_size": null}, "r²SCAN+rVV10 against HSE06": {"on_each_member's_sign": {"agree": 3, "disagree": 0}, "on_each_pair's_order": {"agree": 0, "disagree": 0, "too_close_to_tell": 3}, "mean_difference": -0.587, "mean_absolute_difference_as_percent_of_the_mean_size": 34.7, "mean_absolute_difference_in_changes_between_members_as_percent_of_their_mean_size": null}, "RPBE against HSE06": {"on_each_member's_sign": {"agree": 3, "disagree": 0}, "on_each_pair's_order": {"agree": 0, "disagree": 0, "too_close_to_tell": 3}, "mean_difference": 0.207, "mean_absolute_difference_as_percent_of_the_mean_size": 12.2, "mean_absolute_difference_in_changes_between_members_as_percent_of_their_mean_size": null}}}]}